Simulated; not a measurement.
{"formula": "Ti4Fe2As3", "space_group": "Amm2", "property": "magnetic moments under pressure", "method": {"name": "r²SCAN, from cells of slightly less and more volume with the shape and atoms relaxed, at 0 K", "program": "dft", "known_error": "In our tests of r²SCAN on three strongly magnetic metals, the net moment's fall with pressure was within 12% of the measured one in two of them, but three times too small in YFe₂, and in 29 crystals whose d ln m/d ln V was 1 or more, another meta-GGA found no magnetic order in half, and typically differed by a factor of two in the rest."}, "notes": ["The remaining notes are on the crystal's structure and ground state.", "r²SCAN puts the magnetic metals Cr, Fe and Co too low in energy beside many of their compounds, so one that has been made can seem unstable, most of all where that element is among its competing phases.", "r²SCAN can give a metal moments that are too large, or that the real one lacks, and can choose the wrong order."], "values": {"log_moment_slope_with_log_volume": 1.45, "hydrostatic_bulk_modulus_GPa": 148}, "structure": {"cell": {"a": 3.494, "b": 11.382, "c": 6.628}, "sites": [["Ti", "2a", 0, 0, 0], ["Ti", "2b", 0.5, 0, 0.3431], ["Ti", "4d", 0, 0.2026, 0.3871], ["Fe", "4e", 0.5, 0.1288, 0.72], ["As", "2a", 0, 0, 0.6088], ["As", "4e", 0.5, 0.1681, 0.0885]], "relaxed_in": "r²SCAN", "starting_structure": "a calculated one, made by putting other elements into a structure from the Materials Project or the Crystallography Open Database and relaxing it with the learned potential PET-OMat"}, "ground_state": {"method": "r²SCAN", "program": "dft", "energy_above_hull_meV_per_atom": 47, "magnetic_order": "antiferromagnetic"}, "notes_on_the_results": {"notes": ["With 2% less and more volume (steps of 0.02 in ln V), and the shape and atoms relaxed, in the same magnetic order, the pressure changes by +3.08 and −2.82 GPa, which is a bulk modulus of 148 GPa. Each 1% of volume changes a by 0.36%, b by 0.36% and c by 0.28%.", "The integral of the spin density's size, which is 0.67 μB per atom, changes by −2.94% when squeezed and by +2.86% when stretched, so d ln m/d ln V is 1.45."]}, "run_times": {"this_property": ["r²SCAN relaxation in a fixed cell, 6 runs (9 atoms, 720 k-points, spin-polarised): from 53 s (1 step) to 2.8 min (4 steps) on 16 vCPUs (Intel Xeon), summing to 12 min."]}}